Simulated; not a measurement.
{"formula": "SrMnSi2O6", "space_group": "C2/c", "property": "relaxed structure and formation energy", "method": {"name": "r²SCAN+U (U = 1.7 eV on Mn)", "program": "dft", "known_error": "On oxides and halides with a U in our tests, it missed measured formation enthalpies by 0.03 eV per atom and volumes by 1% on average. Its competing phases and elements may have used one too. Put on one zero, their energies agreed within 0.13 meV per atom in nine of ten, but about one magnetic run in fifty ended in another state."}, "notes": ["A learned potential took the relaxation's first steps, and DFT finished it. No distortion of lower symmetry was looked for, except any that an order of spins or orbitals brings, so the crystal may be unstable against one.", "The hull is built from a list of measured and predicted phases of these elements, in the same method. Most of those were relaxed by a learned potential and then loosely by DFT, which in a few left the potential's cell as it was.", "The energies of the metals with a U, and of O₂, F₂ and Cl₂, each have a shift that is fitted to measured formation enthalpies.", "A label such as O1 counts that element's sites, in the structure's order.", "The formation energy is relative to fcc Sr (ferromagnetic in r²SCAN, unlike the real metal; the moments lower that metal by about 8 meV per Sr atom), Mn's fitted energy, diamond Si and O₂'s fitted energy.", "Our list of phases has no other structure of this formula, so none was compared.", "In our tests on oxides of divalent Mn or Ni, the gap in r²SCAN with a U was mostly too narrow, by up to 1.8 eV.", "r²SCAN+U can choose the wrong magnetic order, or give one to a crystal that really has none."], "structure": {"cell": {"a": 9.997, "b": 9.431, "c": 5.293, "beta": 103.79}, "sites": [["Sr", "4e", 0, 0.194, 0.25], ["Mn", "4e", 0, 0.5971, 0.25], ["Si", "8f", 0.2164, 0.0897, 0.7801], ["O", "8f", 0.1186, 0.4156, 0.148], ["O", "8f", 0.1437, 0.2386, 0.701], ["O", "8f", 0.1557, 0.0159, 0.0186]], "relaxed_in": "r²SCAN+U (U = 1.7 eV on Mn)", "before_relaxation": {"source": "a guess, made by putting other elements into another crystal's structure, and relaxing or resizing it with learned potentials", "space_group": "C2/c", "cell": {"a": 10.016, "b": 9.415, "c": 5.286, "beta": 104.15}, "sites": [["Sr", "4e", 0, 0.1956, 0.25], ["Mn", "4e", 0, 0.5962, 0.25], ["Si", "8f", 0.2162, 0.0898, 0.7804], ["O", "8f", 0.1188, 0.4165, 0.1477], ["O", "8f", 0.144, 0.2397, 0.7038], ["O", "8f", 0.1554, 0.0147, 0.0168]]}}, "values": {"formation_energy_eV_per_atom": -3.037, "energy_above_hull_meV_per_atom": 0, "band_gap_eV": 3.81, "gap_is_direct": false, "least_direct_gap_eV": 3.97, "density_g_per_cm3": 4.04, "volume_Å3_per_atom": 12.11, "magnetic_order": "antiferromagnetic", "kind_of_order_is_decided_in_this_method": true, "net_moment_μB_per_formula_unit": 0.0, "dimensions_of_bonding": 3, "is_polar": false, "nearest_neighbours_Å": {"Si–O": 1.59, "Mn–O": 2.16, "Sr–O": 2.51}, "neighbours": {"Sr": "8 O at 2.51 to 2.77 Å", "Mn": "6 O (2 at 2.16, 2 at 2.17 and 2 at 2.22 Å) [MnO₆ octahedron, angles 79 to 99°]", "Si": "4 O at 1.59 to 1.70 Å [SiO₄ tetrahedron, angles 104 to 118°]", "O1": "1 Si at 1.60 Å, 2 Mn at 2.16 and 2.22 Å and 1 Sr at 2.52 Å", "O2": "1 Si at 1.59 Å, 1 Mn at 2.17 Å (Si–O–Mn 151°) and 1 Sr at 2.51 Å", "O3": "2 Si at 1.68 and 1.70 Å (137° apart) and 2 Sr at 2.70 and 2.77 Å"}, "shortest_distances_of_other_pairs_Å": {"Si–Si": 3.14, "Mn–Mn": 3.22, "Sr–Si": 3.26, "Mn–Si": 3.3, "Sr–Mn": 3.3}, "lowest_mixture_of_other_formulas": [{"formula": "MnSiO3", "space_group": "P-1", "share_of_atoms": 0.5, "formation_energy_eV_per_atom": -2.711, "structure_is_from": "the Materials Project"}, {"formula": "SrSiO3", "space_group": "C2/c", "share_of_atoms": 0.5, "formation_energy_eV_per_atom": -3.359, "structure_is_from": "the Materials Project"}], "energy_above_that_mixture_meV_per_atom": -2}, "notes_on_the_results": {"notes": ["Through its 8 O, Sr shares edges with 2 Sr, 3 Mn and 4 Si, and corners with 4 Si. Through its 6 O, Mn shares edges with 3 Sr and 2 Mn, and corners with 6 Si. Through its 4 O, Si shares edges with 2 Sr, and corners with 2 Sr, 3 Mn and 2 Si (Si–O–Si 137°).", "The relaxed crystal is itself among the listed phases, one built by analogy with a form of CaMnSi₂O₆.", "Occupations of the d shells' natural orbitals, out of 1 for each spin, with U = 1.7 eV on Mn: Mn, majority 1.00 × 3, 0.99 × 2 and minority 0.09, 0.08, 0.03, 0.02 × 2.", "The band gap is indirect, from a point near k = (1.06, 0.06, −0.31) to Γ. The least direct gap lies at Γ. Here k is in the reciprocal axes of the conventional cell."]}, "run_times": {"relaxation_and_ground_state": ["The learned potential PET-OMat, first guess at the structure, which DFT may not use (20 atoms): 18 s on 4 vCPUs (AMD EPYC).", "r²SCAN+U single point, 7 runs (20 atoms, spin-polarised): from 11 s to 18 s (both of those: 30 k-points, light settings) on 4 vCPUs (AMD EPYC), summing to 1.7 min.", "r²SCAN+U single point, 10 runs (spin-polarised): from 6 s (40 atoms, 16 k-points, light settings) to 18 s (20 atoms, 180 k-points) on 16 vCPUs (AMD EPYC), summing to 1.9 min.", "r²SCAN+U relaxation (20 atoms, 40 k-points, spin-polarised, 5 steps): 13 s on 16 vCPUs (AMD EPYC).", "r²SCAN+U single point with band energies, 2 runs (20 atoms, 180 k-points, spin-polarised): 33 s (bands at 23 k-points) and 52 s (bands at 96 k-points) on 16 vCPUs (AMD EPYC).", "Together these used 64 vCPU-minutes."]}}